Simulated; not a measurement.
{"formula": "La5Pt2O12", "space_group": "C2/m", "property": "band gap", "method": {"name": "HSE06, without phonons or spin–orbit coupling", "program": "dft", "known_error": "We have no test on such magnets, and in our tests on 44 magnetic insulators of 3d metals HSE06 missed the measured gap by 0.7 eV on average."}, "notes": ["The least direct gap is taken within one spin.", "HSE06's band edges were sought on its k-mesh, at points where the ground state's bands lie at or near their edges, and where its own levels pointed to a narrower gap. So a place that symmetry doesn't fix is usually taken from those bands, and is only rough.", "HSE06 with spin–orbit coupling isn't set up here for magnets.", "Spin–orbit coupling, which is left out, may change this gap.", "Coordinates of k are in the reciprocal axes of the conventional cell.", "The remaining notes are on the crystal's structure and ground state.", "Without a U, r²SCAN can turn an insulating oxide or halide with moments into a metal.", "r²SCAN can give a metal moments that are too large, or that the real one lacks, and can choose the wrong order."], "caution": "Some of these results are doubtful; see the notes after them.", "structure": {"cell": {"a": 13.006, "b": 6.159, "c": 7.675, "beta": 107.09}, "sites": [["La", "2a", 0, 0, 0], ["La", "4i", 0.3049, 0, 0.1425], ["La", "4i", 0.3043, 0, 0.6627], ["Pt", "4h", 0, 0.2467, 0.5], ["O", "4i", 0.0001, 0, 0.3329], ["O", "4i", 0.4992, 0, 0.6687], ["O", "8j", 0.153, 0.2472, 0.0763], ["O", "8j", 0.1606, 0.2602, 0.5805]], "relaxed_in": "r²SCAN", "starting_structure": "a calculated one from the Alexandria database"}, "values": {"band_gap_eV": 0.51, "gap_type": "indirect", "valence_top_at": "zone-boundary point k = (1, 0, −0.5)", "conduction_bottom_at": "near k = (0, 0.4, 0)", "least_direct_gap_eV": 0.66, "least_direct_gap_at": "Γ", "band_gap_with_spin_orbit_eV": null, "sizes_of_the_largest_moments_within_atomic_spheres_μB": {"Pt": 0.17, "O": 0.13}}, "ground_state": {"method": "r²SCAN", "program": "dft", "energy_above_hull_meV_per_atom": 0, "band_gap_eV": 0.0, "band_gap_with_spin_orbit_eV": 0.0, "magnetic_order": "ferromagnetic", "kind_of_order_is_decided_in_this_method": false}, "notes_on_the_results": {"notes": ["Both edges belong to the minority spin.", "HSE06 can hold up moments and open a false gap in a compound of a 4d or 5d metal that is really a metal, as many ruthenates and molybdates are.", "The structure was relaxed as a metal's, since r²SCAN leaves it no gap.", "The remaining notes are on the crystal's structure and ground state.", "The magnetic order is undecided, since the lowest states are too close to rank with confidence.", "Spin–orbit coupling takes the ground state's density of states at the Fermi level from 0.30 to 0.42 per eV per atom."]}, "run_times": {"this_property": ["HSE06 single point with band energies, 2 runs (19 atoms, 50 k-points, spin-polarised): 1.7 min (bands at 5 k-points) and 1.8 min (bands at 8 k-points) on 16 vCPUs (AMD EPYC).", "PBEsol+U single point (19 atoms, 15 k-points, spin-polarised): 9 s on 4 vCPUs (AMD EPYC).", "HSE06 single point (19 atoms, 50 k-points, spin-polarised): 9.4 min on 16 vCPUs (AMD EPYC).", "Together these used 3.5 vCPU-hours."]}}